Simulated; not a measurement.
{"formula": "Cs4Rb2Zn2O5", "space_group": "Cm", "property": "effective masses", "method": {"name": "r²SCAN without spin–orbit coupling or phonons, as the bare bands' conductivity masses, averaged over each edge's carriers at 300 K", "program": "The DFT code and BoltzTraP2 26.3.1", "known_error": "We have no test on bands as narrow as its holes', whose masses depend strongly on the functional, and whose real carriers often hop as small polarons, while in our tests the electrons' masses of 12 semiconductors were 8% off HSE06's."}, "notes": ["A carrier's mass is the harmonic mean over directions.", "The distance to the next band is the least at one k-point, among the states within 0.1 eV of the edge.", "Coordinates of k are in the reciprocal axes of the conventional cell.", "The remaining notes are on the crystal's structure and ground state.", "The gap of an oxide of Zn, Cd, In or tetravalent Sn in r²SCAN is often half the real one."], "structure": {"cell": {"a": 7.35, "b": 12.147, "c": 7.111, "beta": 93.51}, "sites": [["Cs", "2a", 0, 0, 0], ["Cs", "2a", 0.2856, 0, 0.5902], ["Cs", "4b", 0.1385, 0.2878, 0.7906], ["Rb", "4b", 0.1384, 0.2697, 0.2939], ["Zn", "2a", 0.4342, 0, 0.1214], ["Zn", "2a", 0.8393, 0, 0.4788], ["O", "2a", 0.6118, 0, 0.3305], ["O", "4b", 0.3353, 0.1345, 0.033], ["O", "4b", 0.4446, 0.3641, 0.5487]], "relaxed_in": "r²SCAN", "starting_structure": "a calculated one from the Open Quantum Materials Database"}, "values": {"electron_mass_mₑ": 0.42, "electron_masses_by_direction_mₑ": {"at 11° from [101]": 0.37, "along b": 0.4, "at 9° from [10−1]": 0.52}, "electron_density_of_states_mass_mₑ": 0.42, "effective_density_of_conduction_states_at_300_K_per_cm3": 6.7e+18, "conduction_bottom_at": "Γ", "distance_to_the_next_conduction_band_eV": 1.37, "hole_mass_mₑ": 7.9, "hole_masses_by_direction_mₑ": {"at 7° from [101]": 3.5, "along b": 14, "at 9° from [10−1]": 49}, "hole_density_of_states_mass_mₑ": 14, "effective_density_of_valence_states_at_300_K_per_cm3": 1.3e+21, "valence_top_at": "near k = (0.68, 0, −0.05)", "distance_to_the_next_valence_band_eV": 0.01}, "ground_state": {"method": "r²SCAN", "program": "dft", "energy_above_hull_meV_per_atom": 8, "magnetic_order": "none"}, "run_times": {"this_property": ["r²SCAN single point with band energies, 5 runs (13 atoms, 36 k-points): from 22 s (bands at 127 k-points) to 40 s (bands at 320 k-points) on 16 vCPUs (Intel Xeon), summing to 2.6 min.", "r²SCAN single point with band energies, 2 runs (13 atoms, 36 k-points): 36 s (bands at 1 k-point) and 41 s (bands at 42 k-points) on 4 vCPUs (Intel Xeon).", "BoltzTraP2, band interpolation and Boltzmann transport (13 atoms, 5 bands, 489 irreducible k-points): 23 s on 4 vCPUs (AMD EPYC).", "Together these used 49 vCPU-minutes."]}}